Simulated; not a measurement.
{"formula": "CsNaAgCl3", "space_group": "P2_1/m", "property": "effective masses", "method": {"name": "r²SCAN+rVV10 without spin–orbit coupling or phonons, as the bare bands' conductivity masses, averaged over each edge's carriers at 300 K", "program": "The DFT code and BoltzTraP2 26.3.1", "known_error": "We have no test on bands as narrow as its holes', whose masses depend strongly on the functional, and whose real carriers often hop as small polarons, while in our tests the electrons' masses of 12 semiconductors were 8% off HSE06's."}, "notes": ["A carrier's mass is the harmonic mean over directions.", "The distance to the next band is the least at one k-point, among the states within 0.1 eV of the edge.", "Values are capped at 50 mₑ. A heavier mass is only rough, and the interpolation's noise can make it far too light.", "The remaining notes are on the crystal's structure and ground state.", "r²SCAN+rVV10 puts Cu's and Ag's filled d levels too high, so such a compound's gap is typically 1 to 2 eV too narrow, and can close."], "values": {"electron_mass_mₑ": 0.6, "electron_masses_by_direction_mₑ": {"along b": 0.49, "at 2° from c": 0.63, "at 2° from the normal to the bc plane": 0.74}, "electron_density_of_states_mass_mₑ": 0.59, "effective_density_of_conduction_states_at_300_K_per_cm3": 1.1e+19, "conduction_bottom_at": "Γ", "distance_to_the_next_conduction_band_eV": 1.95, "hole_mass_mₑ": 4.0, "hole_masses_by_direction_mₑ": {"along b": 1.4, "at 10° from the normal to the bc plane": "over 50", "at 10° from c": "over 50"}, "hole_density_of_states_mass_mₑ": 6.3, "effective_density_of_valence_states_at_300_K_per_cm3": 4e+20, "valence_top_at": "Γ", "distance_to_the_next_valence_band_eV": 0.04}, "structure": {"cell": {"a": 8.59, "b": 4.306, "c": 9.824, "beta": 111.11}, "sites": [["Cs", "2e", 0.2375, 0.25, 0.2512], ["Na", "2e", 0.6689, 0.25, 0.1252], ["Ag", "2e", 0.1096, 0.25, 0.6092], ["Cl", "2e", 0.1031, 0.25, 0.8658], ["Cl", "2e", 0.5109, 0.25, 0.8339], ["Cl", "2e", 0.7701, 0.25, 0.4628]], "relaxed_in": "r²SCAN+rVV10", "starting_structure": "a calculated one from the Alexandria database"}, "ground_state": {"method": "r²SCAN+rVV10", "program": "dft", "energy_above_hull_meV_per_atom": 49, "magnetic_order": "none"}, "notes_on_the_results": {"notes": ["Holes, whose edge lies at Γ: 1.38 mₑ along b, 92 at 10° from the normal to the bc plane and 140 at 10° from c, with a harmonic mean of 4.03. Their density-of-states mass, with all bands and valleys, is 6.29 mₑ. At the edge's own wavevector, the next band lies 0.11 eV lower. Among the states within 0.1 eV of the edge, that vertical distance falls to about 0.04 eV."]}, "run_times": {"this_property": ["r²SCAN+rVV10 single point with band energies, 5 runs (12 atoms, 32 k-points): from 11 s (bands at 50 k-points) to 25 s (bands at 320 k-points) on 16 vCPUs (Intel Xeon), summing to 86 s.", "BoltzTraP2, band interpolation and Boltzmann transport (12 atoms, 6 bands, 430 irreducible k-points): 5 s on 4 vCPUs (AMD EPYC).", "Together these used 23 vCPU-minutes."]}}